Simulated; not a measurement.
{"series": "Loss of SMe from Ti(SMe)Z3 as a radical, in the gas", "what_changes": "the ligand Z, which stays", "about": "These values are gathered from the members' own records, and the series may have further members that aren't given here. A pair of members is compared in the methods that have both. The methods disagree on it if two put it in opposite orders, each by more than any stated margin, and it's otherwise too close to tell if one is within that margin. Signs are counted likewise. A percentage is null where the mean size is within the margin. Agreement between methods doesn't show that they're right.", "quantities": [{"quantity": "the reaction's enthalpy at 298 K, in kJ/mol", "methods_and_checks": ["Single points, in Gaussian bases, on PBE0-D3(BJ) structures, with shared vibrational and spin–orbit terms. CCSD(T) is in a triple-zeta basis, with MP2's correction to quadruple zeta. A member may never have been made. The check that follows covers only the members that are marked as within it. On 30 measured transition metals' bond enthalpies (nearly all to F, Cl or methyl, and none of them to Zr or Hf), ωB97M-V is off by a mean of 18 kJ/mol (4.8%), and passes the marks that were set beforehand."], "members": [{"member": "TiCl3(SMe) (Z = Cl)", "note": "ωB97M-V's reaction energy is 34 kJ/mol below CCSD(T)'s 279 (both electronic), so the main value is unsure.", "ωB97M-V": 233.4, "PBE0-D3(BJ)": 252.3, "r²SCAN-D4": 280.9, "ωB97M(2)": 268.6, "CCSD(T)": 267.0}, {"member": "Ti(NMe2)3(SMe) (Z = NMe2, dimethylamido)", "note": "ωB97M-V's reaction energy is 29 kJ/mol below CCSD(T)'s 356 (both electronic), so the main value is unsure.", "ωB97M-V": 313.9, "PBE0-D3(BJ)": 321.5, "r²SCAN-D4": 336.6, "ωB97M(2)": 341.6, "CCSD(T)": 343.3}, {"member": "Ti(OMe)3(SMe) (Z = OMe, methoxo)", "ωB97M-V": 264.3, "PBE0-D3(BJ)": 274.9, "r²SCAN-D4": 297.0, "ωB97M(2)": 284.5, "CCSD(T)": 284.1}, {"member": "Ti(SMe)4 (Z = SMe, methanethiolato)", "note": "ωB97M-V's reaction energy is 35 kJ/mol below CCSD(T)'s 313 (both electronic), so the main value is unsure.", "ωB97M-V": 265.0, "PBE0-D3(BJ)": 282.7, "r²SCAN-D4": 304.1, "ωB97M(2)": 305.2, "CCSD(T)": 299.5}], "agreement": {"margin": 4.0, "all methods": {"on_each_member's_sign": {"agree": 4, "disagree": 0}, "on_each_pair's_order": {"agree": 5, "disagree": 0, "too_close_to_tell": 1}}, "PBE0-D3(BJ) against ωB97M-V": {"on_each_member's_sign": {"agree": 4, "disagree": 0}, "on_each_pair's_order": {"agree": 5, "disagree": 0, "too_close_to_tell": 1}, "mean_difference": 13.7, "mean_absolute_difference_as_percent_of_the_mean_size": 5.1, "mean_absolute_difference_in_changes_between_members_as_percent_of_their_mean_size": 16.9}, "r²SCAN-D4 against ωB97M-V": {"on_each_member's_sign": {"agree": 4, "disagree": 0}, "on_each_pair's_order": {"agree": 5, "disagree": 0, "too_close_to_tell": 1}, "mean_difference": 35.5, "mean_absolute_difference_as_percent_of_the_mean_size": 13.2, "mean_absolute_difference_in_changes_between_members_as_percent_of_their_mean_size": 33.4}, "ωB97M(2) against ωB97M-V": {"on_each_member's_sign": {"agree": 4, "disagree": 0}, "on_each_pair's_order": {"agree": 5, "disagree": 0, "too_close_to_tell": 1}, "mean_difference": 30.8, "mean_absolute_difference_as_percent_of_the_mean_size": 11.5, "mean_absolute_difference_in_changes_between_members_as_percent_of_their_mean_size": 27.9}, "CCSD(T) against ωB97M-V": {"on_each_member's_sign": {"agree": 4, "disagree": 0}, "on_each_pair's_order": {"agree": 5, "disagree": 0, "too_close_to_tell": 1}, "mean_difference": 29.3, "mean_absolute_difference_as_percent_of_the_mean_size": 10.9, "mean_absolute_difference_in_changes_between_members_as_percent_of_their_mean_size": 19.9}}}, {"quantity": "the length of the bond that breaks, in Å", "methods_and_checks": ["Relaxed in PBE0-D3(BJ), in the DFT code. On 33 measured gas-phase bond lengths, PBE0-D3(BJ) is off by a mean of 0.009 Å (0.5%), and passes the marks that were set beforehand."], "members": [{"member": "TiCl3(SMe) (Z = Cl)", "PBE0-D3(BJ)": 2.231}, {"member": "Ti(NMe2)3(SMe) (Z = NMe2, dimethylamido)", "PBE0-D3(BJ)": 2.345}, {"member": "Ti(OMe)3(SMe) (Z = OMe, methoxo)", "PBE0-D3(BJ)": 2.31}, {"member": "Ti(SMe)4 (Z = SMe, methanethiolato)", "PBE0-D3(BJ)": 2.283}]}]}